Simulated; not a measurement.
{"formula": "LaPdSb2", "space_group": "P4/nmm", "property": "phonon-limited electrical resistivity", "method": {"name": "Harmonic phonons and their coupling to the electrons by linear response in PBEsol, with spin–orbit coupling, and then the Boltzmann equation, whose result our own script scales to the converged plasma energy", "program": "dft", "known_error": "In our tests on 16 heavy metals it gave 0.6 to 1.3 times the measured resistivities, and typically 0.85 times."}, "notes": ["The mesh of phonons stands for a supercell 13 Å wide. The electrons' smearing of 0.4 eV, with which the phonons were calculated, can hide a weak charge-density wave. For the sums over the Fermi surface, the phonons and their coupling were interpolated onto a much denser mesh.", "The resistivity that is given without an axis is the inverse of the conductivity's mean over directions, the mean free path is a mean too, and the plasma energy a root mean square.", "In our tests on 19 superconductors, which were without spin–orbit coupling, λ in PBEsol missed the value inferred from experiment by a factor of 1.4 on average.", "It's in PBEsol since we don't run r²SCAN's linear response with spin–orbit coupling."], "caution": "Some of these results are doubtful; see the notes after them.", "values": {"resistivity_300K_microohm_cm": 110, "resistivity_by_axis_300K_microohm_cm": {"a": 82, "c": 260}, "resistivity_rise_300K_percent_per_K": 0.34, "resistivity_77K_microohm_cm": 24, "resistivity_of_8nm_wire_along_best_of_three_axes_300K_microohm_cm": 100, "current_weighted_mean_free_path_300K_nm": 2.4, "drude_lifetime_300K_fs": 3.7, "electronic_thermal_conductivity_by_wiedemann_franz_300K_W_per_m_K": 6.9, "plasma_energy_eV": 3.5, "plasma_energy_by_axis_eV": {"a": 4.0, "c": 2.2}, "root_mean_square_fermi_speed_1e6_m_per_s": 0.39, "states_of_both_spins_at_fermi_level_per_eV_per_atom": 0.77, "electron_phonon_coupling_lambda": 1.49, "transport_electron_phonon_coupling": 1.26, "phonon_energy_below_which_half_of_the_transport_coupling_lies_meV": 4.2, "phonon_energy_below_which_half_of_the_resistivity_at_77K_lies_meV": 3.8}, "structure": {"origin_choice": 2, "cell": {"a": 4.502, "c": 10.105}, "sites": [["La", "2c", 0.25, 0.25, 0.2492], ["Pd", "2a", 0.75, 0.25, 0], ["Sb", "2b", 0.75, 0.25, 0.5], ["Sb", "2c", 0.25, 0.25, 0.8557]], "relaxed_in": "r²SCAN+rVV10", "starting_structure": "a calculated one from the Materials Project"}, "ground_state": {"method": "r²SCAN+rVV10", "program": "dft", "energy_above_hull_meV_per_atom": 10, "magnetic_order": "none"}, "notes_on_the_results": {"notes": ["The values aren't for the structure given, but for the one to which it relaxes again in PBEsol without dispersion forces or spin–orbit coupling, where its volume is 3.0% smaller.", "The density of states is averaged over much less than 0.1 eV, and a mean over that range differs from it.", "In μΩ cm, the resistivity is 1207 times the transport coupling, λ_tr, over the square of the plasma energy in eV, times 0.99 for how fully 300 K excites the phonons, and times 0.87 for the rest: the current favours the states that scatter least, and the bands change within kT of the Fermi level. The rise with temperature and the value at 77 K are by Ziman's formula, which at 77 K lay 10 to 80% above the full Boltzmann equation in our tests.", "The mean free path is so short that a real crystal's resistivity would begin to saturate, below the value given. The wire is a square one along a, the best of three directions at right angles, whose walls scatter every electron diffusely. Wires in other directions may differ: in our two tests on cubic metals, they gave up to 7% more in NiAl, and about twice as much in ReO₃.", "The mean free path isn't scaled to the converged plasma energy, and its convergence with the mesh for the Fermi surface wasn't checked. With an eighth of the points on the mesh for the Fermi surface, the resistivity comes out 1% lower, and changes by up to 2% along single directions, and the wire's differs by 1%. The density of states on the mesh for the Fermi surface is 4% below the converged one, so λ is probably about as much too low. The figure that is given for the states at the Fermi level is the converged one, and not the mesh's. The phonons' own mesh wasn't refined. At q = (0, 0, 0.5), q = (0.5, 0, 0.5) and q = (0.5, 0.5, 0.5) in the reciprocal axes of the cell that is given, where a distortion would double the primitive cell, the phonons are merely interpolated, so an instability there could be missed.", "Its λ is over 1.3, and one so large is often overstated. In our test, three compounds with one got about two to three times the λ that measurements give. The resistivity rises with λ. Spin fluctuations are left out, and if they are strong here they would add to the resistivity."]}, "run_times": {"this_property": ["PBEsol single point, 2 runs (8 atoms): 7 s (75 k-points) and 13 s (432 k-points) on 4 vCPUs (AMD EPYC).", "PBEsol relaxation, 2 runs (8 atoms): 20 s (192 k-points, 6 steps) and 24 s (432 k-points, 4 steps) on 4 vCPUs (AMD EPYC).", "PBEsol+SOC DFPT electron–phonon coupling with its ground state, Boltzmann resistivity and Eliashberg equations (8 atoms, 216 k-points, 8-point q-mesh, 4,096-point fine k- and q-mesh): 86 min on 60 vCPUs (Intel Xeon).", "Together these used 87 vCPU-hours."]}}